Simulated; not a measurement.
{"fragment": "SiCl2F2", "formula": "SiCl2F2", "face": "CoSi₂(110)", "about": "Part of a network of reactions for the thermal atomic layer deposition of CoSi2 on itself. The slab was cut from the crystal at rev-vdW-DF2's lattice (a = 5.349 Å), and is 7.6 Å thick, with its lowest 60% of atoms held and Co and Si outermost. In rev-vdW-DF2 its surface energy is 16% above that of the lowest face that was tried, (111), at chemical potentials midway between those of the film's equilibria with its two neighbouring solids. In rev-vdW-DF2's tests of this slab with Cl, CO and an adatom, a finer k-mesh than the energies' moved an energy of adsorption by up to 0.03 eV (1.8%), a wider cell (where the site was the same) by 0.02 eV (1.3%), and more held layers by 0.03 eV (1.8%), where the percentages are of those energies' mean size.", "method": "Plane-wave PAW DFT. rev-vdW-DF2 made the structures and vibrations, from starts that learned potentials proposed, and r²SCAN+rVV10, optB88-vdW and RPBE are single points on those structures. optB88-vdW is close kin to rev-vdW-DF2, so their agreement shows little, and RPBE has no dispersion, so it binds large fragments too weakly. A star marks what is adsorbed. Each fragment is alone in its cell on a clean face, where a film that grows is crowded and rough. Energies are electronic, with no zero-point energy unless they say so. The slab is Co30Si60, with its lowest 54 atoms held, in a cell of 1.21 nm² by 27.5 Å, with a dipole correction. Its k-mesh is 2×2 shifted for structures and 3×3 shifted for energies, which are extrapolated from a Gaussian smearing of 0.2 eV. Each energy had a search for lower electronic states. rev-vdW-DF2's also tested for a magnet, and the other methods have spin only where it found one. Free molecules and solids were relaxed in rev-vdW-DF2 too, in cells and meshes of their own, and each method has one cutoff for them and the slab. Atoms count as bonded within 1.22 times the sum of their covalent radii plus 0.1 Å, and hollows of different stacking aren't told apart. Wavenumbers are with the slab held still, so by the reduced mass the stretch of a bond to one of its atoms is too low, by up to about half where that atom is much the lighter.", "search": "The learned potential PET-MAD relaxed 112 starts, which were made by bringing the free molecule down onto the face, so a form that lies behind a barrier isn't among them. It then tried 96 changes to the lowest. Another learned potential relaxed 144 more starts. DFT relaxed 5 of the proposed structures.", "known_errors": ["Against 9 binding energies of H, O and small molecules on Ru, Rh and Ir, derived from measurements, the mean absolute error was 0.33 eV (29% of the mean size) in rev-vdW-DF2, 0.49 (43%) in r²SCAN+rVV10, 0.33 (29%) in optB88-vdW and 0.29 (25%) in RPBE. In rev-vdW-DF2, all of them were too strong. RPBE's error is mostly that of NH₃ and two alkanes, which it binds too weakly or not at all. In rev-vdW-DF2, 7 differences between them of over 0.2 eV (0.61 on average) were 25% off, and 100% had the right sign. So rev-vdW-DF2 missed our pass mark (0.2 eV and 25%, with differences under 50% off and 85% right in sign). Trends between faces are barely tested. No measured case had a halogen, a precursor or a large ligand, or was on Mo or a compound.", "A random 75 early fragments were searched again, about three times as hard and from another seed. In rev-vdW-DF2 that found a state over 0.1 eV lower (3% of a mean formation energy) in 6 of them, by at most 0.8 eV. The larger ones among them had had about 50 to 65 starts on PET-MAD, where later ones have 112."], "adsorption_energy_eV": {"reaction": "SiCl2F2(g) → SiCl2F2*", "rev-vdW-DF2": -0.34, "r²SCAN+rVV10": -0.42, "optB88-vdW": -0.44, "RPBE": 0.19, "range": "0.63 eV, 181% of their mean size (0.10 eV without RPBE)", "signs": "differ, but only by RPBE's"}, "formation_energy_eV": {"reaction": "2 HF(g) + SiH4(g) + 2 HCl(g) → SiCl2F2* + 4 H2(g)", "rev-vdW-DF2": -4.47, "r²SCAN+rVV10": -4.84, "optB88-vdW": -4.73, "RPBE": -3.5, "range": "1.34 eV, 31% of their mean size (0.37 eV without RPBE)", "signs": "agree"}, "desorption": {"about": "Whole, by detailed balance with an ideal gas, assuming that every collision sticks with no barrier, on 15 sites a nm². It may react sooner. The adsorbate's atoms vibrate harmonically on a rigid slab, with imaginary modes and those under 50 cm⁻¹ raised to that, which understates the entropy of what is loosely bound.", "°C": [200, 300, 400], "rev-vdW-DF2_zero_point_change_on_adsorbing_eV": 0.02, "free_energy_of_adsorption_at_10_Pa_eV": {"rev-vdW-DF2": [0.86, 1.09, 1.33], "r²SCAN+rVV10": [0.78, 1.01, 1.24], "optB88-vdW": [0.76, 1.0, 1.23]}, "log10_rate_constant_per_s": {"rev-vdW-DF2": [13.0, 13.4, 13.7], "r²SCAN+rVV10": [12.1, 12.7, 13.1], "optB88-vdW": [11.9, 12.6, 13.0], "range": [1.1, 0.8, 0.7]}, "unbound_at_this_structure_or_too_weakly_bound_for_a_rate_in": ["RPBE"]}, "in_rev-vdW-DF2": {"bonded": "no bond to the slab", "bonds_to_the_slab_Å": "none, and the nearest contact is 3.33 Å", "own_bonds_Å": {"F1–Si2": 1.58, "Si2–F3": 1.58, "Si2–Cl4": 2.02, "Si2–Cl5": 2.03}, "bader_charge_e": -0.04, "bader_charges_e": {"F1": -0.83, "Si2": 3.11, "F3": -0.85, "Cl4": -0.73, "Cl5": -0.73}, "work_function_eV": {"clean": 5.09, "with_it": 5.0}, "largest_move_of_a_slab_atom_Å": 0.08, "wavenumbers_cm-1": "8 14 20 34 38 43 162 194 253 292 303 486 609 868 946", "poses_and_their_eV_above_it_on_the_structures_mesh": [["no bond to the slab", 0.0], ["no bond to the slab", 0.04]], "structure_Å": "F1 0.00 0.00 5.49; Si2 -0.14 -0.04 3.92; F3 1.22 0.46 3.29; Cl4 -1.64 1.20 3.36; Cl5 -0.48 -1.96 3.34"}, "run_times": ["a search for a fragment's poses with the learned potential PET-MAD (95 atoms): 902 s on 16 vCPUs (Intel Xeon).", "relaxations with a learned potential, and not DFT (95 atoms): 26 s on one shared H100.", "rev-vdW-DF2 relaxation of a slab, 6 runs (90 to 95 atoms): 25 to 364 s each on 16 vCPUs (AMD EPYC, Intel Xeon).", "rev-vdW-DF2 single point on a slab, with a search for lower electronic states, 3 runs (90 to 95 atoms): 54 to 509 s each on 16 vCPUs (AMD EPYC, Intel Xeon).", "r²SCAN+rVV10 single point on a slab, with a search for lower electronic states, 2 runs (90 to 95 atoms): 262 to 266 s each on 16 vCPUs (AMD EPYC, Intel Xeon).", "optB88-vdW single point on a slab, with a search for lower electronic states, 2 runs (90 to 95 atoms): 72 to 86 s each on 16 vCPUs (AMD EPYC).", "RPBE single point on a slab, with a search for lower electronic states, 2 runs (90 to 95 atoms): 65 to 71 s each on 16 vCPUs (AMD EPYC, Intel Xeon).", "rev-vdW-DF2 force constants of an adsorbate by finite differences in the DFT code (95 atoms): 930 s on 16 vCPUs (Intel Xeon)."]}